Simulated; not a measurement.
{"material": "amorphous Ga₂₃Te₇₇", "nominal_atomic_percent": {"Ga": 23.0, "Te": 77.0}, "how_its_cells_were_made": "A learned potential (a NEP) cooled 6 melts of about 100 atoms (starting temperature 1200 K) at 0.7 K/ps, under 0.3 GPa, and another, PET-MAD, annealed them. VASP, in r²SCAN+rVV10 without spin, then relaxed each glass's atoms and volume at 0 K. The melts were cooled under a load, which was chosen to bring six trial glasses near their measured densities. So fast a quench leaves more disorder than a real glass has, and the composition may really crystallise or unmix.", "cell": "Number 3 of 6. One cell's values scatter about the glass's.", "atoms_in_the_cell": {"Ga": 22, "Te": 75}, "structure": {"method": "A learned potential's quench, last relaxed in r²SCAN+rVV10 by our DFT code.", "cubic_cell_side_angstrom": 14.898, "positions_angstrom": {"Ga": [[9.38, 10.92, 1.31], [0.87, 0.23, 11.44], [4.44, 10.08, 12.23], [5.44, 6.59, 3.46], [1.78, 10.8, 9.82], [8.83, 6.84, 11.96], [12.52, 13.54, 0.03], [0.13, 1.72, 7.8], [5.43, 14.41, 3.56], [4.12, 10.42, 3.74], [5.96, 6.97, 10.25], [1.79, 5.73, 14.12], [0.63, 10.91, 14.12], [9.77, 14.46, 3.66], [7.62, 5.75, 7.12], [6.63, 0.99, 6.83], [12.1, 8.38, 1.03], [13.98, 10.95, 6.69], [4.87, 0.7, 0.26], [13.43, 3.07, 11.01], [6.87, 13.9, 12.4], [3.08, 3.5, 2.4]], "Te": [[13.58, 13.87, 4.49], [4.25, 11.63, 10.12], [11.39, 6.49, 11.76], [7.22, 4.86, 11.25], [4.22, 10.74, 6.34], [6.26, 9.06, 6.91], [11.97, 5.68, 1.08], [11.64, 10.28, 9.47], [14.7, 10.75, 11.63], [0.6, 0.76, 5.39], [14.71, 2.06, 13.18], [6.93, 9.93, 12.94], [7.96, 8.72, 10.3], [5.98, 9.01, 2.45], [0.19, 13.16, 0.4], [9.2, 4.8, 0.2], [4.29, 0.78, 5.62], [11.84, 9.29, 3.54], [12.13, 1.25, 14.49], [3.73, 7.21, 0.16], [12.44, 4.91, 7.82], [8.23, 13.2, 0.85], [10.66, 9.77, 14.22], [9.94, 5.56, 3.09], [3.14, 10.3, 14.49], [9.39, 14.22, 9.31], [8.8, 9.32, 3.28], [3.63, 12.75, 2.69], [2.49, 13.83, 13.01], [4.56, 14.59, 11.21], [3.42, 3.52, 5.05], [12.39, 1.94, 2.3], [14.18, 3.34, 4.38], [2.11, 1.33, 9.4], [13.82, 13.38, 10.56], [11.42, 11.24, 6.95], [7.59, 13.02, 4.4], [10.93, 0.27, 5.9], [12.83, 1.27, 9.1], [0.37, 11.61, 4.54], [11.32, 12.64, 2.3], [5.11, 2.08, 12.95], [7.84, 7.13, 14.35], [0.56, 12.59, 8.23], [9.45, 1.68, 2.17], [0.81, 4.46, 1.33], [11.02, 3.75, 11.76], [12.92, 7.66, 9.08], [3.69, 7.68, 11.36], [5.79, 2.44, 8.84], [8.11, 12.25, 10.85], [14.12, 6.06, 3.26], [7.27, 13.35, 7.2], [11.74, 6.89, 5.02], [0.22, 5.02, 10.45], [14.59, 8.41, 6.92], [5.07, 4.94, 1.31], [11.32, 12.47, 12.87], [0.13, 4.33, 6.97], [5.69, 13.04, 14.61], [5.19, 6.53, 7.78], [14.68, 8.67, 0.47], [10.59, 0.28, 11.76], [8.82, 2.2, 5.9], [8.27, 3.64, 8.75], [8.0, 1.31, 12.77], [14.8, 7.15, 13.0], [2.57, 1.17, 1.39], [6.42, 1.56, 2.21], [9.3, 7.51, 7.87], [7.24, 5.02, 4.64], [2.21, 3.95, 12.15], [3.18, 6.74, 4.83], [1.98, 8.3, 9.04], [1.93, 8.89, 3.5]]}}, "density": {"method": "The volume that VASP's r²SCAN+rVV10 gave after the learned potential's quench.", "known_error": "It was about 4% under the measured density in 32 chalcogenide glasses and films.", "g_per_cm3": 5.58}, "thermal_conductivity": {"method": "Calculated by the harmonic theory of Allen and Feldman, in r²SCAN+rVV10 without spin, by our plane-wave PAW DFT code. That relaxed the cell's atoms again at its volume, to 0.003 eV/Å, and found its force constants by perturbation theory, at 420 eV and Γ. They were interpolated to 4×4×4 wavevectors. The long-ranged forces of the Born charges are left out in this cell, where the filled and empty levels at that k-point, which may be a defect's, lie within 0.5 eV, and the levels there are smeared by 0.05 eV. A mode's diffusivity sums its couplings to the others by the heat flux, and we gave that sum's delta function a Gaussian's standard deviation of 0.3 meV, which is four spacings of the lower half of the modes. The modes have Bose–Einstein statistics, and the structure is frozen at every temperature. Anharmonicity, the long free paths of sound waves, any electrons' heat and a film's interfaces are left out.", "known_error": "It usually reads low, and it failed its check on changes. For about 35 chalcogenide glasses and films at room temperature, it gave a median of about 0.75 of the measured value, and 0.6 to 1.15 for eight in ten. Most bulk selenides read about 0.7, as did Ge₂Sb₂Te₅, the best-measured film, while one laboratory's films and two Te-rich glasses mostly read high. It followed the changes among bulk Ge–Ga–Se glasses, but among like tellurides it did worse than assuming none. Other temperatures are unchecked, and many such glasses soften or crystallise below 600 K.", "at_300_k_w_per_m_k": 0.138, "along_x_y_and_z_at_300_k_w_per_m_k": [0.142, 0.139, 0.134], "by_temperature_w_per_m_k": {"100 K": 0.13, "150 K": 0.135, "200 K": 0.137, "250 K": 0.138, "300 K": 0.138, "400 K": 0.139, "500 K": 0.139, "600 K": 0.139}}, "run_times": ["r²SCAN+rVV10 relaxation, perturbation theory and Allen–Feldman sums in our DFT code (97 atoms): 4,742 s on 16 vCPUs (AMD EPYC)."]}